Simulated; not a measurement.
{"formula": "Y2Ni2Cu3", "space_group": "C2/m", "property": "electric field gradients and quadrupole couplings", "method": {"name": "r²SCAN", "program": "our DFT code", "known_error": "In our tests on 74 crystals, 83 quadrupole couplings of various elements lay typically 10% from the measured ones, and within 25% four times in five, though small ones can be far off."}, "notes": ["The gradients are for atoms at rest. Vzz is the tensor's principal value of largest size. A coupling is the size of eQVzz/h, for the isotope's tabulated quadrupole moment Q (Stone, IAEA, INDC(NDS)-0833, 2021). A site's number counts its element's sites in the structure's order.", "The gradient at Ni is less sure than the known error says. In our repeats of gradients over 0.3 × 10²¹ V/m² that passed our other checks, our DFT code's and VASP's sizes differed by over a quarter at 17 of 48 sites of Ni and 12 of 44 of Ir, against 4% of all others."], "caution": "Some of these results are doubtful; see the notes after them.", "structure": {"cell": {"a": 9.593, "b": 4.025, "c": 6.31, "beta": 112.48}, "sites": [["Y", "4i", 0.3554, 0, 0.2515], ["Ni", "4i", 0.1134, 0, 0.4301], ["Cu", "2a", 0, 0, 0], ["Cu", "4i", 0.3638, 0, 0.7809]], "relaxed_in": "r²SCAN", "starting_structure": "a calculated one from the Alexandria database"}, "values": {"sites": {"Y": {"Vzz_1e21_V_per_m2": 5.54, "asymmetry": 0.4}, "Ni": {"Vzz_1e21_V_per_m2": -2.96, "asymmetry": 0.64, "isotope": "61Ni", "quadrupole_coupling_size_MHz": 11.6, "highest_NQR_line_MHz": 6.17}, "Cu1": {"Vzz_1e21_V_per_m2": 4.32, "asymmetry": 0.29, "Vzz_axis": "at 79° to its shortest bond (to Cu)", "isotope": "63Cu", "quadrupole_coupling_size_MHz": 23.0, "highest_NQR_line_MHz": 11.7}, "Cu2": {"Vzz_1e21_V_per_m2": 5.33, "asymmetry": 0.28, "Vzz_axis": "at 64° to its shortest bond (to Ni)", "isotope": "63Cu", "quadrupole_coupling_size_MHz": 28.3, "highest_NQR_line_MHz": 14.4}}}, "ground_state": {"method": "r²SCAN", "program": "our DFT code", "energy_above_hull_meV_per_atom": 63, "magnetic_order": "none"}, "notes_on_the_results": {"notes": ["By Löwdin's projections, Cu1's d orbitals hold 9.74 electrons, and dxy + dx²−y² − (dxz + dyz)/2 − dz² is −0.01, with z along the axis of Vzz; Cu2's d orbitals hold 9.73 electrons, and dxy + dx²−y² − (dxz + dyz)/2 − dz² is +0.01, with z along the axis of Vzz. These counts move charge from anions to cations, so they compare only between sites with like neighbours, and to about 0.03 electron. A positive imbalance makes Vzz more positive, but uneven p orbitals, which aren't counted, often outweigh it.", "At Y and Ni, a coarser mesh of k-points may change the gradient by up to a quarter, or by 0.04 × 10²¹ V/m² where it is small."]}, "run_times": {"this_property": ["Our DFT code, r²SCAN single point with electric field gradients, 2 runs (7 atoms): 31 s (1,728 k-points) and 57 s (3,520 k-points) on 16 vCPUs.", "Our DFT code, r²SCAN single point (7 atoms, 800 k-points): 17 s on 16 vCPUs (AMD EPYC).", "Together these used 28 vCPU-minutes."]}}